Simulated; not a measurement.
{"what": "the As 3d XPS line at a defect", "defect": "a dangling bond on As, backed by one Al, one Ga and one In", "place": "1.1 Å into the In₀.₅Ga₀.₅As from interface 1, the upper As-terminated (001) face of In₀.₅Ga₀.₅As under Al₂O₃", "stack": "Al₂O₃ on As-terminated In₀.₅Ga₀.₅As(001)", "series": ["XPS lines: the dangling bonds of one stack, in a stack of Al₂O₃ on As-terminated In₀.₅Ga₀.₅As(001)"], "model": "The clean cell has 247 atoms and is 11.8 × 11.7 Å in the plane. It repeats 20 Å of In₀.₅Ga₀.₅As and 12 Å of amorphous Al₂O₃, with no vacuum. The cell is a periodic stack of 20 Å of In₀.₅Ga₀.₅As(001), at its own r²SCAN lattice in the plane, and 12 Å of amorphous Al₂O₃, of about 3.2 g/cm³. The alloy is ordered, with In and Ga in alternate planes that are normal to the interface. The channel's two faces have 13 As–Al and 4 As–H bonds, and 4 As–As between their own atoms. The film has just enough oxygen to close every shell. The learned potentials NEP89 and PET-MAD melted the film and cooled it over about 110 ps, with restraints that kept the faces' chosen bonds, the layers and a small dipole, and kept it from crystallising. It was chosen from several such quenches for a clean gap and a weak field in the channel, in r²SCAN. r²SCAN made and undid 12 defects in it, to let it settle, and relaxed its atoms and its period. A real interface has many local structures, and this is only one model. Its faces' As was allowed to bond to the film's metal but not to O, which sets a large dipole. Seven As atoms there are threefold. In HSE06 the film's bands, and probably its defects' levels with them, lie 1.7 eV lower against the channel than on a cation-terminated (001) face, and the barrier for electrons is 1.1 eV in place of 2.8. Measured barriers are nearer the latter.", "method": "XPS binding energies by ΔSCF in VASP 6.6.1, with plane waves to 420 eV and PAW potentials, in the screened hybrid HSE06, the meta-GGA r²SCAN and the GGA PBEsol, each self-consistent. A binding energy is the total energy with one core electron taken from one atom, less the ground state's, with the atoms held. The valence electrons relax about the hole. The hole is spherical and has no spin, and the other core electrons are frozen, so there are no multiplets, spin–orbit splittings, satellites or widths. The structures were relaxed beforehand in our DFT code's HSE06. The runs have the one k-point (¼, ¼, ¼). The electron leaves the cell, and the hole's periodic images are removed by this study's own solution of Komsa and Pasquarello's model, with the layers' calculated optical permittivities. That leaves a lone hole at its nearest interface, with the thick layer on each side going on for ever, and with any layer of under 8.5 Å between them as it is. No layer has free carriers. The defect has the lowest form that a search found near its site, from starts that were built by rule or proposed by learned potentials. It's named as it was built, and its bonds show what it became. Only a few of the added and near atoms have a hole. Most near ones were picked for a bond to an added atom or for the largest change of their potential in our DFT code, so they aren't typical. Each charge has the spin that a search for lower electronic states found in our DFT code, and keeps it with the hole. Of the charges that stayed at the defect, those given are up to three that HSE06 has lowest as the Fermi level crosses the gap of In₀.₅Ga₀.₅As, with the one at its top, and the neutral one of a bare O vacancy. None under −4 was tried, and those over +4 only for some impurities and added protons. The defect's own images are removed by that model too, with static permittivities, and its cell is lined up with the clean stack at the far atoms. The PAW files are Al_GW, As_GW, Ga_d, H, In_d and O. VASP's warning from BRMIX comes once, as a charged cell's run starts from neutral atoms' densities, and is harmless there. Where mixing didn't settle, a run went on by direct minimisation, and any error from FEXCP is that first try's.", "known_errors": "Against measurements, this study's HSE06 values (r²SCAN's at metals) were off on average by 0.32 eV (28.4%) in 55 shifts of atoms at interfaces or defects (with the right sign in 50 of the 51 of 0.3 eV or more), 0.33 eV (12.1%) in 16 shifts between layers (with the right sign in 16 of the 16 of 0.3 eV or more) and 0.42 eV (42% of a typical shift of 1 eV) in 38 lines counted from another element's or from a metal's Fermi level. Our marks are 25% with nine right signs in ten for each of the first two groups, and 0.5 eV for the third. By those, the first misses. Without GeO₂'s values, whose miss led us to change Ge's PAW file, the first group was 0.29 eV (26.6%) off, and the first misses. 49 more measured values have no calculated one. A measured peak's assignment to a bonding is itself often inferred, and some were measured on another shell, as Ga's and Ge's 3d. Of the shifts in the first two groups, As's 2 were 0.53 eV (54%) off. As a test of the frozen core, HSE06's shifts between gas molecules were set against all-electron ΔSCF in PySCF: As 3d was, in one shift, 0.16 eV (4%) too large. In r²SCAN, a cell of twice the area moved six shifts in three clean stacks by up to 0.04 eV (4% of a shift of 1 eV), and a 4 × 4 mesh of k-points by up to 0.01. A shift between two layers includes this model's interface dipole. Its error can only be judged from the band offsets, which have the functional's own error too. In our DFT code's HSE06 its barrier for holes from In₀.₅Ga₀.₅As into amorphous Al₂O₃, as a mean over its interfaces, is 1.17 eV (44%) over one laboratory's measurement. Over this study's defects the size checks average 0.02, 0.03 and 0.07 eV at charges 0, ±1 and ±2 (about 9, 3 and 6% of the initial-state changes), though far-reaching forms have none. At ±3 and ±4, where few have one, the correction for the defect's images averages 0.4 eV (25%). No higher charge has one, so those are the least sure. ", "notes": ["No value is given where the hole pulls an empty level under the filled ones, and draws electrons into it, which sudden photoemission need not do. That is so in r²SCAN and PBEsol for As101 in charge +1, and in PBEsol for As98 in charge +1.", "A hole and its periodic images can pull an empty level under the filled ones, and the lowest state then has electrons in that level, which sudden photoemission need not put there. Where that happened or was likely, or the run didn't settle, the value is instead that of the state which direct minimisation reaches from the ground state's orbitals, with no empty bands, of which VASP warns. That is so in r²SCAN for As98 in charge +1."], "conventions": "A shift is positive where the binding energy is higher, and counts from a layer's mean line in the clean stack: As 3d from that of the In₀.₅Ga₀.₅As. A mean line is that of the layer's regular inner atoms, with their mean initial state and the mean screening of up to three of them. A shift's initial-state part is that of the core's Kohn–Sham level in the ground state, and its final-state part is the rest, which comes from how the hole is screened. Each binding energy is calculated as a difference from the same line in a gas. A shift uses no measured value. The valence edge of In₀.₅Ga₀.₅As is its bulk's, at the layer's middle in the clean stack, in each functional's own bands, and a crystal's includes spin–orbit coupling. Its distance from this cell's last filled level is our DFT code's, with r²SCAN's for PBEsol. A measurement from the Fermi level is higher by that level's height over the edge. An IAO charge is an atom's charge in our DFT code's intrinsic atomic orbitals, in HSE06, without the hole. Atoms keep their numbers in the clean stack. A depth counts from the plane that divides two layers, which an interface's own atoms can lie on either side of. Interface 1 is the upper As-terminated (001) face of In₀.₅Ga₀.₅As under Al₂O₃. Interface 2 is the lower As-terminated (001) face of In₀.₅Ga₀.₅As under Al₂O₃. Added atoms follow the last. A change is an atom's binding energy with the defect, less its own in the clean stack. Places in Å count from the defect's centre, with z across the layers. A size check is what a cell of twice the area, relaxed again, would add to a line's initial-state part, going by the potential at that atom in our DFT code's HSE06. The values don't include it.", "mean_lines_of_the_clean_stack": [{"line": "As 3d", "layer": "In₀.₅Ga₀.₅As", "inner_atoms": 40, "of_which_a_hole_counts_in_the_mean": 1, "shift_eV": "the zero", "As 3d binding energy from the valence edge of In₀.₅Ga₀.₅As, less that of gaseous AsH₃ from the vacuum, eV": {"HSE06": -8.48, "r²SCAN": -8.38, "PBEsol": -8.05}, "standard_deviation_of_their_initial_state_shifts_in_PBEsol_eV": 0.08, "slope_of_the_layer's_initial_state_shifts_along_z_in_PBEsol_eV_per_nm": 0.02, "part of the line that is screening by the other layers, in the continuum model, eV": 0.02}], "the_same_atoms_in_the_clean_stack": [{"atom": "As101", "place": "1.1 Å into the In₀.₅Ga₀.₅As from interface 1", "bonds_angstrom": {"H106": 1.518, "Ga94": 2.46, "Al236": 2.463, "In93": 2.694}, "iao_charge": -0.12, "As 3d shift, eV": {"HSE06": 0.54, "r²SCAN": 0.55, "PBEsol": 0.43}, "parts_of_PBEsol's_shift_eV": {"initial_state": 0.02, "final_state": 0.41}}, {"atom": "As98", "place": "1.1 Å into the In₀.₅Ga₀.₅As from interface 1", "bonds_angstrom": {"Al135": 2.337, "Ga90": 2.445, "In95": 2.678}, "bond_angles_degrees": [89, 110, 113], "iao_charge": -0.35, "As 3d shift, eV": {"HSE06": -0.19, "r²SCAN": -0.2, "PBEsol": -0.19}, "parts_of_PBEsol's_shift_eV": {"initial_state": -0.37, "final_state": 0.18}}], "with_the_defect": [{"charge": "+1", "net_spin_moment_mu_B": 0, "Fermi levels at which our DFT code's HSE06 has it lowest of the charges that stayed at the defect, in eV over the valence edge of In₀.₅Ga₀.₅As where that layer comes nearest, in a gap of 0.52 eV": [0.0, 0.52], "place": "1.1 Å into the In₀.₅Ga₀.₅As from interface 1", "new_bonds_angstrom": {"As98–As101": 2.54}, "broken_bonds_angstrom": {"Al184–O214": 2.52}, "atoms_with_a_hole": [{"atom": "As101", "which": "0.0 Å from the defect's centre", "place": "1.1 Å into the In₀.₅Ga₀.₅As from interface 1", "bonds_angstrom": {"Al236": 2.502, "Ga94": 2.529, "As98": 2.541, "In93": 2.727}, "iao_charge": -0.1, "As 3d shift, eV": {"HSE06": 0.96}, "change_eV": {"HSE06": 0.42}, "size_check_eV": 0.02}, {"atom": "As98", "which": "2.5 Å from the defect's centre", "place": "1.3 Å into the In₀.₅Ga₀.₅As from interface 1", "bonds_angstrom": {"Al135": 2.473, "Ga90": 2.528, "As101": 2.541, "In95": 2.733}, "iao_charge": -0.13, "As 3d shift, eV": {"HSE06": 0.97, "r²SCAN": 0.87}, "change_eV": {"HSE06": 1.16, "r²SCAN": 1.06}, "size_check_eV": 0.03}], "near_atoms_angstrom": {"As101": [0.0, 0.0, 0.0], "Al236": [0.7, -0.19, 2.39], "Ga94": [1.95, 1.03, -1.24], "As98": [-1.95, 1.62, -0.18], "In93": [-1.0, -2.13, -1.38], "O148": [-0.7, 0.77, 3.01], "O220": [0.4, -1.81, 3.05], "O116": [2.39, 0.38, 2.7], "As85": [0.72, 2.48, -2.82], "O201": [-2.23, -1.72, 2.63], "Al179": [-2.23, -0.16, 3.19], "O247": [2.82, -2.12, 1.82], "As82": [-2.46, -0.76, -3.05], "Ga90": [-3.81, 0.48, -1.45], "In95": [-0.96, 3.87, -1.37], "As102": [3.35, 2.53, 0.48], "Al117": [-1.07, -2.98, 2.82]}, "PBEsol's initial-state changes of the near atoms' lines, with no hole, eV": {"As101 3d": 0.73, "Al236 2p": 0.32, "Ga94 2p": 0.22, "As98 3d": 1.1, "In93 3d": 0.21, "O148 1s": 0.25, "O220 1s": 0.18, "O116 1s": 0.22, "As85 3d": 0.15, "O201 1s": 0.13, "Al179 2p": 0.03, "O247 1s": 0.26, "As82 3d": 0.16, "Ga90 2p": 0.3, "In95 3d": 0.24, "As102 3d": 0.15, "Al117 2p": 0.1}}], "median minutes for one hole on 32 CPUs, with each functional starting from the last one's orbitals": {"PBEsol": 5.2, "r²SCAN": 7.3, "HSE06": 36.4}, "run_times": ["single points of the ground state in VASP, in PBEsol, then r²SCAN, then HSE06, 2 runs (246 to 247 atoms): 2,884 to 4,898 s each on 32 vCPUs (AMD EPYC).", "single points with a core hole in VASP, in PBEsol, then r²SCAN, then HSE06, 5 runs (246 to 247 atoms): 2,523 to 4,403 s each on 32 vCPUs (AMD EPYC, Intel Xeon).", "single points with a core hole and no empty bands in VASP, from PBEsol's ground state, in PBEsol, then r²SCAN (246 atoms): 904 s on 32 vCPUs (Intel Xeon)."]}